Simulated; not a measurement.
{"formula": "Ba2Ca2Bi2Se", "space_group": "I4/mmm", "property": "band gap under pressure", "method": {"name": "r²SCAN+rVV10, from cells of slightly less and more volume with the shape and atoms relaxed, at 0 K", "program": "dft", "known_error": "In our tests of r²SCAN on nine mostly stiff crystals without moments, the gap's dE/d ln V was on average 1.0 eV from the measured one and its dE/dP 7 meV per GPa, though a soft crystal's error per GPa can be many times that."}, "notes": ["The remaining notes are on the crystal's structure and ground state.", "The ground state's two gaps alone don't show whether spin–orbit coupling has inverted the bands.", "Without spin–orbit coupling, the gap in r²SCAN+rVV10 of a compound of Pb, Bi or Po can be far wider than the real one, as it is in PbTe and Bi₂Te₃.", "With spin–orbit coupling a gap in r²SCAN+rVV10 is usually too narrow, unless the bands are inverted, so it needn't be nearer the real one than the gap without."], "caution": "Some of these results are doubtful; see the notes after them.", "structure": {"cell": {"a": 5.377, "c": 18.264}, "sites": [["Ba", "4e", 0, 0, 0.1759], ["Ca", "4c", 0, 0.5, 0], ["Bi", "4e", 0, 0, 0.3734], ["Se", "2a", 0, 0, 0]], "relaxed_in": "r²SCAN+rVV10", "starting_structure": "a calculated one from the Alexandria database"}, "values": {"gap_slope_with_pressure_meV_per_GPa": -48.9, "gap_slope_with_log_volume_eV": 1.68, "least_direct_gap_slope_with_log_volume_eV": 1.66, "hydrostatic_bulk_modulus_GPa": 34.3}, "ground_state": {"method": "r²SCAN+rVV10", "program": "dft", "energy_above_hull_meV_per_atom": 34, "band_gap_eV": 0.74, "band_gap_with_spin_orbit_eV": 0.3, "magnetic_order": "none"}, "notes_on_the_results": {"notes": ["With 2% less and more volume (steps of 0.02 in ln V), and the shape and atoms relaxed, the pressure changes by +0.72 and −0.66 GPa, which is a bulk modulus of 34.3 GPa. Each 1% of volume changes a by 0.32% and c by 0.36%.", "The r²SCAN+rVV10 gap changes by −35 meV when squeezed and by +32 meV when stretched, so dE/d ln V is 1.68 eV and dE/dP is −48.9 meV per GPa.", "The least direct gap changes by −34 meV when squeezed and by +32 meV when stretched, so its dE/d ln V is 1.66 eV and its dE/dP is −48.3 meV per GPa.", "Spin–orbit coupling more than halves the gap in r²SCAN+rVV10, so these values, which leave it out, may be far off."]}, "run_times": {"this_property": ["r²SCAN+rVV10 relaxation in a fixed cell, 5 runs (7 atoms, 147 k-points): from 5 s (3 steps) to 14 s (4 steps) on 16 vCPUs (AMD EPYC), summing to 41 s.", "r²SCAN+rVV10 single point with band energies, 3 runs (7 atoms, 100 k-points, bands at 22 k-points): 12 to 14 s each on 4 vCPUs (AMD EPYC), summing to 39 s.", "Together these used 14 vCPU-minutes."]}}